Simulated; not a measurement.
{"property": "core-level binding energies and their shifts (XPS)", "surface": "bare Co(0001)", "species": "NMe3 (trimethylamine), adsorbed whole. Its N is bonded to 1 Co of the surface.", "structure_from": "r²SCAN+rVV10 in our DFT code relaxed it, after a search with a learned potential. It's the lowest structure found in which the adsorbate stays whole, and its reactions, which may lead lower, weren't searched for. In that functional it lies at -1.20 eV from the clean slab and the free adsorbate.", "series": ["Core levels after adsorption of ammonia and the methylamines on bare Co(0001), changing the number of methyl groups", "Core levels after adsorption of NMe3 on the close-packed faces of bare metals, changing the metal", "Core levels after adsorption of NMe3 on the metals, nitrides and oxides that meet in selective deposition, changing the surface"], "slab": "The slab was cut from the bulk crystal, with 4 atomic layers. The lowest 2 are held at the bulk's places. Here its cell has 64 Co, 3 C, N and 9 H in all, on 0.84 nm², which makes 1.19 of the added species per nm².", "definition": "A binding energy is the energy that takes one electron out of that atom's core shell, with the other electrons relaxed and the nuclei held, as in the main line of an X-ray photoelectron spectrum (XPS). It counts from the Fermi level. For a shift from a gas, the clean face's work function is added. A shift is this line less the other, so that a positive one is a higher binding energy. Its initial-state part is the change in the depth of the shell's Kohn–Sham level without a hole, and its final-state part is the rest, which is negative where the hole is better screened. Satellites, multiplets and vibrations are left out.", "method": "Plane-wave PAW DFT in VASP 6.6.1, in r²SCAN, RPBE and PBEsol, all on that one structure, with a cutoff of 450 eV, real-space projectors, Gaussian smearing of 0.15 eV, a shifted 3×3 mesh, and the Coulomb kernel cut off across the vacuum. The PAW files are Co, C, N_GW and H. Each energy is the difference of two self-consistent total energies, with and without the hole (ΔSCF). The hole is spherical and has no spin, and the rest of the core is frozen. The runs are spin-polarised, with a free moment. The electron goes to the Fermi level. Our own classical correction, for a charge and its mirror image with the calculated dipole, takes out the repulsion of the hole's periodic images. Charges are Bader's, from critic2, and count the hole's own. They're only a rough guide to a shift, since a hole makes its atom's basin swell, and the border between two atoms of one element moves easily. So a species' gain of Bader electrons overstates what the hole draws from the slab, most of all where its atom is bonded to the surface. A bond here is a distance within about 0.4 Å of the sum of two covalent radii.", "scale": "The calculation gives only differences, so each functional is made to match one measured line of each element, which no shift depends on: N 1s at 405.52 eV in NH3 gas (as given by Jana and Herbert, 2023); C 1s at 290.84 eV in CH4 gas (as given by Wang and Chong, 2025); Co 2p3/2 at 778.06 eV from the Fermi level in CoTe₂ (as given by Shelke et al., 2025).", "known_errors": "Our lab check was on faces of metals, clean and with atoms or small molecules. r²SCAN missed 19 measured shifts of the substrate's own top atoms by 0.07 eV on average, or 20% of their mean size (RPBE by 0.06 eV and PBEsol by 0.06 eV), and by 0.1 at most, and had the right sign in 15 of the 15 of 0.2 eV or more. It missed 34 binding energies by 0.20 eV on average, or 0.05% (RPBE by 0.26 eV and PBEsol by 0.27 eV), and by 0.7 at most. In a change of those from one species or surface to another it missed by 0.29 eV, or 23% of the changes' mean size. That met our own marks. It had no case like this one, with such a species on this sort of substrate, so these values' errors may be larger. The scale of Co is set in a metallic crystal, and carries over to other materials less well. On such scales r²SCAN's binding energies of gases were off from measurements by -0.1 to +0.1 eV for Sn, -1.2 to -0.3 eV for Ti, -1.1 to -0.3 eV for Cr, +0.3 to +0.4 eV for Fe and +0.2 to +0.9 eV for Co (at most 0.3%), and no other element was tested. A distance between such a line and another element's has that error too, and shifts between like compounds should be surer. On the molecules by which we chose the PAW files, r²SCAN's shifts differed on average from those of all-electron PySCF, whose whole core relaxes, by 0.04 eV for N (1%; 8 molecules; 0.02 eV in the final-state part alone), 0.05 eV for C (1%; 10 molecules; 0.03 eV in the final-state part alone) and 0.04 eV for Co (5%; 2 molecules; 0.17 eV in the final-state part alone). In tests on Al, Cu or Ru, a line moved by 0.02 eV on average and 0.07 at most with the holes twice as far apart, at the same coverage (6 holes, in PBEsol); by 0.01 eV on average and 0.02 at most with a finer k-mesh (6 holes, in PBEsol); by 0.04 eV on average and 0.14 at most with a cutoff of 600 eV and exact projectors (6 holes, in r²SCAN). At the top of a tall species the holes' distance moved one by 0.11 eV. No thicker slab of a metal was tested. No shift of a surface species from a free molecule was checked against measurements, and such a one also has the error of the face's vacuum level. The lines are for this coverage, and include the field of the species in the other cells. In three PBEsol tests outside metals, a quarter of the coverage moved a line by 0.14 to 0.37 eV, or 14 to 27% of the species' change to the vacuum level. A line also depends on its structure: bonds 0.02 Å shorter moved one molecule's Hf 4f by 0.22 eV.", "substrate": {"about": "Its own lines are of a hole in a supercell of 36 atoms of the bulk crystal, at the slab's calculated lattice. The scales' crystals have lattices of their own, so even a pure metal's line can differ a little from the one that sets its scale.", "binding_energy_eV": {"Co 2p3/2": {"r²SCAN": 778.42, "RPBE": 778.29, "PBEsol": 778.35}}, "clean_face's_work_function_eV": {"r²SCAN": 5.01, "RPBE": 4.78, "PBEsol": 5.1}, "work_function_with_the_species_in_r²SCAN_eV": 3.71}, "lines": [{"line": "N 1s", "atom": "N1", "which_is": "N in NMe3, bonded to 3 C, and to Co of the surface", "atoms_like_it_with_itself": 1, "bond_lengths_ang": {"C": [1.47, 1.47, 1.47], "surface Co": [2.19]}, "height_over_the_clean_face's_outermost_heavy_atom_ang": 2.4, "binding_energy_eV": {"r²SCAN": 399.93, "RPBE": 400.02, "PBEsol": 400.06}, "shifts": [{"from": "free NMe3's N bonded to 3 C", "eV": {"r²SCAN": 0.2, "RPBE": 0.07, "PBEsol": 0.25}, "initial-state_part_in_r²SCAN_eV": 2.77, "final-state_part_in_r²SCAN_eV": -2.57}], "in_r²SCAN": {"bader_charge_without_and_with_the_hole_e": [-1.1, -1.14], "species'_gain_of_bader_electrons_with_the_hole": 0.35, "correction_for_the_hole's_images_already_included_eV": -0.09}}, {"line": "C 1s", "atom": "C2", "which_is": "C in NMe3, bonded to 3 H and N", "atoms_like_it_with_itself": 3, "bond_lengths_ang": {"H": [1.09, 1.09, 1.1], "N": [1.47]}, "height_over_the_clean_face's_outermost_heavy_atom_ang": 3.0, "binding_energy_eV": {"r²SCAN": 285.59, "RPBE": 285.61, "PBEsol": 285.5}, "shifts": [{"from": "free NMe3's C bonded to 3 H and N", "eV": {"r²SCAN": -0.66, "RPBE": -0.82, "PBEsol": -0.68}, "initial-state_part_in_r²SCAN_eV": 1.66, "final-state_part_in_r²SCAN_eV": -2.32}], "in_r²SCAN": {"bader_charge_without_and_with_the_hole_e": [0.28, -0.81], "species'_gain_of_bader_electrons_with_the_hole": 0.36, "correction_for_the_hole's_images_already_included_eV": -0.09}}, {"line": "Co 2p3/2", "atom": "Co3", "which_is": "surface Co bonded to 9 Co, and to N of the species", "atoms_like_it_with_itself": 1, "bond_lengths_ang": {"Co": "2.49 to 2.57", "species N": [2.19]}, "height_over_the_clean_face's_outermost_heavy_atom_ang": 0.3, "doubt": "The atom has a moment, so its measured line is split by the hole's spin, and this is only about the mean of those parts.", "binding_energy_eV": {"r²SCAN": 778.31, "RPBE": 778.14, "PBEsol": 778.2}, "shifts": [{"from": "the substrate's own line", "eV": {"r²SCAN": -0.1, "RPBE": -0.16, "PBEsol": -0.15}, "initial-state_part_in_r²SCAN_eV": -0.19, "final-state_part_in_r²SCAN_eV": 0.09}], "in_r²SCAN": {"bader_charge_without_and_with_the_hole_e": [0.16, 0.04], "moment_without_and_with_the_hole_muB": [1.86, 0.58], "correction_for_the_hole's_images_already_included_eV": 0.0}}], "agreement_of_the_functionals": {"shifts_whose_sign_they_agree_on": 2, "shifts_whose_sign_they_disagree_on": 0, "other_shifts_within_0.1_eV_of_zero_in_one_or_more": 1, "their_mean_span": "0.13 eV, or 41% of the shifts' mean size"}, "clean_face's_top_atoms'_binding_energies_in_r²SCAN_eV": ["Co bonded to 9 Co, 0.0 Å deep: 778.28", "Co bonded to 12 Co, 1.9 Å deep: 778.47"], "structure": {"about": "In Å, with z along the outward normal. The atoms with lines are numbered, and the rest of the species and the slab's nearest atoms follow.", "cell_ang": [[9.853, 0.0, 0.0], [-4.927, 8.533, 0.0], [0.0, 0.0, 21.0]], "atoms": ["N1 0.00 0.00 0.00", "C2 1.19 -0.69 0.53", "Co3 0.00 0.00 -2.19", "C 0.00 1.38 0.53", "C -1.19 -0.69 0.53", "H 0.89 1.91 0.18", "H -0.89 1.91 0.17", "H 0.00 1.36 1.63", "H 1.21 -1.72 0.17", "H 1.18 -0.68 1.63", "H 2.10 -0.19 0.17", "H -2.10 -0.18 0.17", "H -1.18 -0.68 1.63", "H -1.21 -1.72 0.18", "Co -2.48 0.00 -2.47", "Co -1.24 -2.15 -2.47", "Co -1.24 2.15 -2.47", "Co 1.24 -2.15 -2.47", "Co 2.48 0.00 -2.47", "Co 1.24 2.15 -2.47", "Co -0.01 -1.39 -4.34", "Co 1.20 0.70 -4.34", "Co -1.22 0.70 -4.34", "Co 2.46 -1.42 -4.39"]}, "run_times": ["the ground state of a slab in VASP, in PBEsol and then RPBE and then r²SCAN (77 atoms): 5,522 s on 16 vCPUs (AMD EPYC).", "a core hole of a slab in VASP, in PBEsol and then RPBE and then r²SCAN, 3 runs (77 atoms): 3,124 to 5,637 s each on 16 vCPUs (AMD EPYC)."]}